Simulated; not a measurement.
{"formula": "Tl2CdNpCl8", "space_group": "P2/m", "property": "relaxed structure and formation energy", "method": {"name": "r²SCAN+rVV10", "program": "dft", "known_error": "On compounds of Pa to Cm in our tests, with or without rVV10, it missed over 50 measured formation enthalpies by 0.07 to 0.08 eV per atom and 147 volumes by 2.2% on average."}, "notes": ["A learned potential took the relaxation's first steps, and DFT finished it. No distortion of lower symmetry was looked for, except any that an order of spins or orbitals brings, so the crystal may be unstable against one.", "The hull is built from a list of measured and predicted phases of these elements, in the same method. Most of those were relaxed by a learned potential and then loosely by DFT, which in a few left the potential's cell as it was.", "In our tests the cohesive energies of Th to Cm missed by up to 1 eV per atom.", "Without spin–orbit coupling, which lowers free atoms of Tl, Pb, Bi and Po, the cohesive energy is too high.", "A label such as Cl1 counts that element's sites, in the structure's order.", "The formation energy is relative to hcp Tl, hcp Cd, α-Np and Cl₂ molecules.", "Our list of phases has no other structure of this formula, so none was compared.", "A partly filled 5f shell has several states in r²SCAN, and a calculation can end in one that is up to 0.1 eV per atom above the lowest, with another gap and another ranking of the magnetic orders.", "The moments on neptunium are the spins alone, without the orbital moment, which opposes the spin and is usually as large or larger. The real moments on neptunium, and their order, may be quite different, or they may vanish.", "Neptunium has no stable isotope, so this crystal is radioactive.", "r²SCAN+rVV10 can choose the wrong magnetic order, or give one to a crystal that really has none."], "caution": "Some of these results are doubtful; see the notes after them.", "values": {"formation_energy_eV_per_atom": -1.64, "energy_above_hull_meV_per_atom": 77, "cohesive_energy_eV_per_atom": 3.43, "band_gap_eV": 1.53, "gap_is_direct": false, "least_direct_gap_eV": 1.65, "density_g_per_cm3": 4.66, "volume_Å3_per_atom": 30.92, "magnetic_order": "ferromagnetic", "kind_of_order_is_decided_in_this_method": false, "net_moment_μB_per_formula_unit": 3.0, "dimensions_of_bonding": 3, "is_polar": false, "nearest_neighbours_Å": {"Cd–Cl": 2.43, "Np–Cl": 2.59, "Tl–Cl": 3.09}, "neighbours": {"Tl": "6 Cl (2 at 3.09, 2 at 3.15 and 2 at 3.19 Å) [TlCl₆ octahedron, angles 82 to 103°]", "Cd": "6 Cl (2 at 2.43 and 4 at 2.82 Å, the nearest two 180° apart) [CdCl₆ octahedron, uneven bonds, angles 79 to 101°]", "Np": "6 Cl (2 at 2.59 and 4 at 2.63 Å) [NpCl₆ octahedron, angles 86 to 94°]", "Cl1": "1 Cd at 2.43 Å and 2 Tl at 3.09 Å", "Cl2": "1 Np at 2.59 Å and 2 Tl at 3.15 Å", "Cl3": "1 Np at 2.63 Å, 1 Cd at 2.82 Å and 1 Tl at 3.19 Å"}, "shortest_distances_of_other_pairs_Å": {"Tl–Tl": 3.85}, "lowest_mixture_of_other_formulas": [{"formula": "Tl2NpCl6", "space_group": "P2_1/c", "share_of_atoms": 0.75, "formation_energy_eV_per_atom": -1.813, "structure_is_from": "Alexandria"}, {"formula": "CdCl2", "space_group": "R-3m", "share_of_atoms": 0.25, "formation_energy_eV_per_atom": -1.429, "structure_is_from": "the Materials Project"}], "energy_above_that_mixture_meV_per_atom": 77}, "structure": {"cell": {"a": 6.28, "b": 8.198, "c": 7.208, "beta": 90.94}, "sites": [["Tl", "2i", 0, 0.2345, 0], ["Cd", "1g", 0.5, 0, 0.5], ["Np", "1h", 0.5, 0.5, 0.5], ["Cl", "2m", 0.3099, 0, 0.2032], ["Cl", "2n", 0.2978, 0.5, 0.1845], ["Cl", "4o", 0.2525, 0.2655, 0.6211]], "relaxed_in": "r²SCAN+rVV10", "before_relaxation": {"source": "a calculated one from the Alexandria database", "space_group": "P2/m", "cell": {"a": 6.736, "b": 8.619, "c": 7.04, "beta": 93.29}, "sites": [["Tl", "2i", 0, 0.2401, 0], ["Cd", "1g", 0.5, 0, 0.5], ["Np", "1h", 0.5, 0.5, 0.5], ["Cl", "2m", 0.2965, 0, 0.2039], ["Cl", "2n", 0.2873, 0.5, 0.1795], ["Cl", "4o", 0.2788, 0.2747, 0.6283]]}}, "notes_on_the_results": {"notes": ["Through its 6 Cl, Tl shares edges with 2 Tl, and corners with 4 Cd and 4 Np. Through its 6 Cl, Cd shares edges with 2 Np, and corners with 8 Tl. Through its 6 Cl, Np shares edges with 2 Cd, and corners with 8 Tl.", "The magnetic order is undecided, since the lowest states are too close to rank with confidence.", "The gap depends on the order: in r²SCAN+rVV10 and on the same k-points, another state, with opposed spins and no net moment, has a gap that is 0.10 eV wider.", "The magnetic order is in doubt, since the runs that ranked the orders may have filled the orbitals differently.", "The band gap is indirect, from Γ to the zone-boundary point k = (0, 0.5, 0.5). Both edges of the gap belong to the majority spin. The least direct gap within one spin lies at Γ. r²SCAN puts the filled 5f levels of neptunium too high and the empty ones too low, so the real gap may be much wider than r²SCAN's, as it was by 1.5 to 2 eV in our tests of three dioxides. The calculation leaves out spin–orbit coupling, which may narrow its gap. In our tests on 202 insulators with thallium, it took 0.15 eV off the gap in the median, and up to 1.0. Here k is in the reciprocal axes of the conventional cell.", "Its bands and formation energy have no values with spin–orbit coupling, since the further runs for that didn't find the crystal's gap again, even without the coupling. In r²SCAN+rVV10 their gaps are 1.43 eV with it and 1.29 eV without it, on their own k-mesh."]}, "run_times": {"relaxation_and_ground_state": ["The learned potential PET-OMat, first guess at the structure, which DFT may not use (12 atoms): 8 s on 4 vCPUs (Intel Xeon).", "r²SCAN+rVV10 single point, 7 runs (12 atoms): from 30 s (36 k-points, light settings) to 2.2 min (24 k-points, spin-polarised) on 4 vCPUs (Intel Xeon), summing to 8.6 min.", "r²SCAN+rVV10 single point, 14 runs (spin-polarised): from 12 s (12 atoms, 72 k-points, light settings) to 5.3 min (24 atoms, 54 k-points) on 16 vCPUs, summing to 14 min.", "r²SCAN+rVV10 relaxation, 6 runs (spin-polarised): from 40 s (12 atoms, 108 k-points, 2 steps) to 7.2 min (12 atoms, 24 k-points, 21 steps) on 16 vCPUs, summing to 15 min.", "r²SCAN+rVV10 relaxation (24 atoms, 54 k-points, spin-polarised, 2 steps): 11 min on 32 vCPUs (Intel Xeon).", "r²SCAN+rVV10 single point with band energies, 3 runs (12 atoms, spin-polarised): from 24 s (108 k-points, bands at 10 k-points) to 43 s (16 k-points, bands at 16 k-points) on 16 vCPUs, summing to 97 s.", "r²SCAN+rVV10+SOC single point with band energies, 2 runs (12 atoms, 16 k-points): 47 s (bands at 16 k-points) and 6.6 min (with a search for the band edges over many further k-points) on 16 vCPUs.", "Together these used 17 vCPU-hours."]}}